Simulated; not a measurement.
{"formula": "ZrO2", "space_group": "Pca2_1", "property": "a dopant's or impurity's charge states, levels and formation energy", "of": {"defect": "Ce on Zr's site"}, "series": ["Guests on Zr's site in ZrO2 (Pca2_1)", "Ce on Zr's site in different crystals"], "results": {"r²SCAN": {"method": {"name": "r²SCAN supercell at one k-point, searched from several starting structures in PBEsol, corrected for its size, and set against HSE06's band edges, with the energies of the states that are stable or nearly so from a larger supercell of 192 atoms", "program": "VASP 6.6.1 for the supercells and the alignment of the band edges, and our DFT code for the host's permittivities, gap in HSE06 and competing phases, with our own scripts for the search, the relaxations and the size correction", "known_error": "Levels of a 4f shell weren't checked against measurement. In r²SCAN, Eu's lay 1.1 and 2.9 eV nearer the valence band, in two crystals, than an empirical model of spectra puts them. Formation energies were checked only for 8 interstitial 3d metals in Si, and were 0.43 eV (16%) from measured ones on average, and mostly too low.", "formation_energies": "They are VASP's, all lowered by 0.02 eV, which is our DFT code's difference from it on single points at a charge of 0, each with its own elements. That is because VASP's PAW files here are lighter."}, "values": {"host_band_gap_in_HSE06_eV": 5.5, "stable_charges": [0, -1], "further_charges_may_be_stable": true, "transition_levels": [{"charges": "0/-1", "above_valence_band_eV": 3.69, "below_conduction_band_eV": 1.81}], "formation_energy_with_fermi_level_at_valence_band_top_eV": {"0": 0.65, "-1": 4.34}, "formation_energy_with_fermi_level_in_mid_gap_eV": 0.65, "growth_for_these_energies": {"favours_the_defect": "most", "chemical_potentials_from_elements_at_0_K_eV": {"Ce": -4.6, "Zr": -4.62}, "in_equilibrium_with": ["solid CeO₂ from the Materials Project"]}, "unpaired_electrons": {"0": 0, "-1": 1}, "capture_of_a_carrier": {"charge_before": -1, "captures": "hole", "zero_phonon_line_eV": 3.69, "relaxation_energy_eV": 0.76, "mean_phonon_energy_meV": 73, "huang_rhys_factor": 10.4, "classical_barrier_to_nonradiative_capture_eV": 2.82, "emission_peak_if_radiative_eV": 2.93, "emission_width_at_300_K_eV": 0.59}}, "bader_charges": {"method": "Bader's partition of r²SCAN's density in our DFT code, on VASP's structures and spins, in units of e. They are usually much smaller than formal charges.", "by_the_cell's_charge": {"+2": {"guest": 2.41, "atom_that_it_replaces": 2.69, "nearest_neighbours": [{"element": "O", "count": 6, "mean_charge": -1.3, "in_the_perfect_crystal": -1.35}]}, "0": {"guest": 2.41, "atom_that_it_replaces": 2.69, "nearest_neighbours": [{"element": "O", "count": 7, "mean_charge": -1.3, "in_the_perfect_crystal": -1.35}]}, "−1": {"guest": 2.15, "atom_that_it_replaces": 2.69, "nearest_neighbours": [{"element": "O", "count": 7, "mean_charge": -1.34, "in_the_perfect_crystal": -1.35}]}, "−3": {"guest": 2.05, "atom_that_it_replaces": 2.69, "nearest_neighbours": [{"element": "O", "count": 7, "mean_charge": -1.35, "in_the_perfect_crystal": -1.35}]}}}, "second_code": {"method": "Our DFT code repeated the stable states in r²SCAN as single points on VASP's structures and spins, with its own PAW files and its own energies of the elements. It then searched each for a lower electronic state, with the spin free and the atoms held. The structures, the band edges, any change in a larger supercell and any hydrogen-like estimate are taken from the first calculation, so those aren't checked.", "levels_above_valence_band": {"(0/−1)": {"VASP_eV": 3.69, "dft_eV": 3.69, "difference_as_percent_of_the_gap": 0.0}}, "formation_energy_from_the_elements_in_mid_gap": {"VASP_eV": 0.69, "dft_eV": 0.67, "difference_as_percent": -3.2}, "search_by_charge": {"+2": "It found no state more than 0.05 eV lower.", "0": "It found no state more than 0.05 eV lower.", "−1": "It found no state more than 0.05 eV lower.", "−3": "It found no state more than 0.05 eV lower."}}, "g0w0": {"method": "Our DFT code ran G₀W₀ from r²SCAN, without spin–orbit coupling, on the host's own cell, with a k-mesh of 3×3×3, and on the defect's closed shells, with the supercell's 96 sites and one k-point. A closed shell's quasiparticle gives the level with the atoms held, and our own code corrects that for the cell's size, taking its charge as a point. VASP's energy of the relaxation that follows is added where an electron leaves, and subtracted where one arrives. A level that takes several electrons at once is the mean of its steps. These levels weren't converged in the cell's size or checked against measurements, and a d or f level can depend strongly on the functional from which G₀W₀ starts.", "host's_gap_eV": 5.74, "levels": {"(0/−1)": {"r²SCAN's_level_as_percent_of_HSE06's_gap": 67, "G₀W₀'s_level_above_its_valence_band_eV": 3.49, "as_percent_of_its_gap": 61, "steps": [{"from_charge": 0, "to_charge": -1, "G₀W₀'s_level_with_the_atoms_held_eV": 4.2, "r²SCAN's_relaxation_energy_eV": 0.68, "change_in_a_larger_supercell_eV": -0.03}]}}}}, "HSE06": {"method": {"name": "HSE06 supercell at one k-point, with the atoms relaxed from where r²SCAN left them after a search in PBEsol, and corrected for its size, with r²SCAN's changes of energy in a larger supercell of 192 atoms", "program": "Our DFT code, after the semilocal runs in VASP 6.6.1, with our own scripts for the search, the relaxations and the size correction", "known_error": "Levels of a 4f shell weren't checked against measurement. In r²SCAN, Eu's lay 1.1 and 2.9 eV nearer the valence band, in two crystals, than an empirical model of spectra puts them."}, "values": {"host_band_gap_eV": 5.53, "stable_charges": [0, -1, -3], "further_charges_may_be_stable": true, "transition_levels": [{"charges": "0/-1", "above_valence_band_eV": 3.4, "below_conduction_band_eV": 2.13}, {"charges": "-1/-3", "above_valence_band_eV": 5.27, "below_conduction_band_eV": 0.26}], "capture_of_a_carrier": {"charge_before": -1, "captures": "hole", "zero_phonon_line_eV": 3.4, "relaxation_energy_eV": 1.02, "mean_phonon_energy_meV": 74, "huang_rhys_factor": 13.8, "classical_barrier_to_nonradiative_capture_eV": 1.38, "emission_peak_if_radiative_eV": 2.38, "emission_width_at_300_K_eV": 0.69}}}, "DD-RSH-CAM": {"method": {"name": "DD-RSH-CAM supercell at one k-point, with the atoms relaxed from where r²SCAN left them after a search in PBEsol, and corrected for its size, with r²SCAN's changes of energy in a larger supercell of 192 atoms", "program": "Our DFT code, after the semilocal runs in VASP 6.6.1, with our own scripts for the search, the relaxations and the size correction", "known_error": "Levels of a 4f shell weren't checked against measurement. In r²SCAN, Eu's lay 1.1 and 2.9 eV nearer the valence band, in two crystals, than an empirical model of spectra puts them."}, "values": {"host_band_gap_eV": 6.48, "stable_charges": [0, -1, -3], "further_charges_may_be_stable": true, "transition_levels": [{"charges": "0/-1", "above_valence_band_eV": 4.11, "below_conduction_band_eV": 2.36}, {"charges": "-1/-3", "above_valence_band_eV": 5.91, "below_conduction_band_eV": 0.57}], "capture_of_a_carrier": {"charge_before": -1, "captures": "hole", "zero_phonon_line_eV": 4.11, "relaxation_energy_eV": 1.19, "mean_phonon_energy_meV": 75, "huang_rhys_factor": 15.9, "classical_barrier_to_nonradiative_capture_eV": 1.8, "emission_peak_if_radiative_eV": 2.92, "emission_width_at_300_K_eV": 0.74}}}}, "agreement": "The functionals r²SCAN, HSE06 and DD-RSH-CAM agree that this defect can turn negative (an acceptor level), but not on its charges: in r²SCAN it is stable at a charge of 0 and −1; in HSE06 and DD-RSH-CAM at 0, −1 and −3. A level counts here however deep it is, and needn't dope the crystal. In r²SCAN a state at a disputed charge isn't counted, so that difference may not be real. Further charges may be stable in each. Of the levels that can be compared, (0/−1) differs most: r²SCAN, HSE06 and DD-RSH-CAM put it 67%, 61% and 63% of the way up their gaps, and differ by 6% of the gap. These results aren't independent: the hybrids start from r²SCAN's structures and spins, or from each other's, and try no other charge, and r²SCAN takes HSE06's band edges.", "formation_energy_from_the_elements_in_mid_gap": {"about": "The guest comes from its element at 0 K, and any atom that it replaces returns to its own, so no compound limits their chemical potentials. The Fermi level is in the middle of HSE06's gap, and each method has its own lowest charge there. The elements have r²SCAN's structures and magnetic orders in each method, but for weak moments and moves worth under 0.05 eV, and any change that r²SCAN found in a larger supercell is added in each. Unless it's noted otherwise, the r²SCAN and rev-vdW-DF2 values are VASP's, shifted by our DFT code's difference from it on single points in r²SCAN. The HSE06 value comes from the same code and supercells as its levels, with no dispersion forces. The rev-vdW-DF2 value comes from single points in VASP on r²SCAN's structures and spins, at each charge within 0.5 eV of the lowest in r²SCAN. HSE06's and rev-vdW-DF2's formation energies haven't been checked against measurements. HSE06's value rests on elemental Ce and Zr, and a hybrid is poorly suited to a metal with partly filled d bands.", "r²SCAN": {"program": "VASP, shifted towards our DFT code", "charge": 0, "energy_eV": 0.67}, "HSE06": {"program": "our DFT code", "charge": 0, "energy_eV": 0.14, "by_charge_with_fermi_level_at_valence_band_top_eV": {"0": 0.14, "−1": 3.54, "−3": 14.08}}, "rev-vdW-DF2": {"program": "VASP, shifted towards our DFT code", "charge": 0, "energy_eV": 0.67}, "agreement": {"on_the_sign": "they agree", "spread_eV": 0.53, "spread_as_percent_of_the_mean_size": 107}}, "explaining_quantities": {"about": "These are for the first supercell, and the charges that came out stable, except those whose energy is only an estimate. Each functional relaxes from the last one's structure, and stops once it's predicted to gain under 8 meV more (16 in r²SCAN, after its first step), so distances may be a few hundredths of an Å off its own minimum, or still the last one's. One k-point can split bonds that should be equal, by as much as 6% for a soft centre in a narrow gap, and so a splitting of that size doesn't show a real distortion. A guest's move off its site may be false too. Orbitals are Kohn–Sham ones at the supercell's one k-point, which misses the band edges, and count from that functional's own valence-band top with no correction for the cell's charge, so they aren't transition levels. The nearest atoms needn't all be bonded.", "host_band_edges_on_r²SCAN's_structure_with_the_mean_potentials_aligned": {"r²SCAN": {"valence_band_top_eV": 0.0, "conduction_band_bottom_eV": 4.39}, "HSE06": {"valence_band_top_eV": -0.73, "conduction_band_bottom_eV": 4.77}}, "host_static_permittivity_in_r²SCAN_principal_values": [21.9, 27.6, 28.1], "r²SCAN": {"moments_and_shares": "within VASP's atomic spheres", "nearest_atoms_of_the_replaced_atom_Å": {"O": [2.04, 2.13, 2.14, 2.16, 2.16, 2.26, 2.26]}, "by_charge": {"+2": {"is_settled": false, "nearest_atoms_Å": {"O": [2.11, 2.16, 2.2, 2.31, 2.32, 2.35, 2.82]}, "guest_off_its_site_Å": 0.16, "largest_move_of_a_host_atom_Å": 0.89, "the_cell's_moment_μB": 0, "highest_filled_orbital": {"eV": -0.1, "percent_on_the_guest": 0}, "lowest_empty_orbital": {"eV": 2.15, "percent_on_the_guest": 97}}, "0": {"no_atom_moved_in_this_functional": true, "nearest_atoms_Å": {"O": [2.13, 2.22, 2.26, 2.27, 2.33, 2.35, 2.38]}, "guest_off_its_site_Å": 0.09, "largest_move_of_a_host_atom_Å": 0.17, "the_cell's_moment_μB": 0, "highest_filled_orbital": {"eV": -0.08, "percent_on_the_guest": 1}, "lowest_empty_orbital": {"eV": 2.29, "percent_on_the_guest": 98}}, "-1": {"nearest_atoms_Å": {"O": [2.21, 2.29, 2.35, 2.35, 2.41, 2.43, 2.43]}, "guest_off_its_site_Å": 0.11, "largest_move_of_a_host_atom_Å": 0.27, "the_cell's_moment_μB": 1, "moment_on_the_guest_μB": 0.89, "highest_filled_orbital": {"eV": 3.96, "percent_on_the_guest": 93}, "lowest_empty_orbital": {"eV": 4.45, "percent_on_the_guest": 4}}, "-3": {"is_settled": false, "nearest_atoms_Å": {"O": [2.23, 2.3, 2.31, 2.32, 2.46, 2.47, 2.5]}, "guest_off_its_site_Å": 0.21, "largest_move_of_a_host_atom_Å": 0.71, "the_cell's_moment_μB": 1, "moment_on_the_guest_μB": 0.9, "highest_filled_orbital": {"eV": 4.11, "percent_on_the_guest": 92}, "lowest_empty_orbital": {"eV": 4.41, "percent_on_the_guest": 3}}}}, "HSE06": {"moments_and_shares": "Hirshfeld's and Voronoi's, in our DFT code", "nearest_atoms_of_the_replaced_atom_Å": {"O": [2.04, 2.13, 2.13, 2.15, 2.16, 2.26, 2.29]}, "by_charge": {"+2": {"is_settled": false, "nearest_atoms_Å": {"O": [2.1, 2.13, 2.19, 2.29, 2.33, 2.36, 2.83]}, "guest_off_its_site_Å": 0.17, "largest_move_of_a_host_atom_Å": 0.93, "the_cell's_moment_μB": 0, "highest_filled_orbital": {"eV": -0.1, "percent_on_the_guest": 0}, "lowest_empty_orbital": {"eV": 3.93, "percent_on_the_guest": 90}}, "0": {"nearest_atoms_Å": {"O": [2.11, 2.21, 2.24, 2.26, 2.3, 2.35, 2.39]}, "guest_off_its_site_Å": 0.09, "largest_move_of_a_host_atom_Å": 0.15, "the_cell's_moment_μB": 0, "highest_filled_orbital": {"eV": -0.09, "percent_on_the_guest": 0}, "lowest_empty_orbital": {"eV": 4.2, "percent_on_the_guest": 93}}, "-1": {"nearest_atoms_Å": {"O": [2.22, 2.29, 2.36, 2.37, 2.41, 2.44, 2.45]}, "guest_off_its_site_Å": 0.12, "largest_move_of_a_host_atom_Å": 0.28, "the_cell's_moment_μB": 1, "moment_on_the_guest_μB": 0.98, "highest_filled_orbital": {"eV": 3.19, "percent_on_the_guest": 94}, "lowest_empty_orbital": {"eV": 5.58, "percent_on_the_guest": 1}}, "-3": {"nearest_atoms_Å": {"O": [2.25, 2.31, 2.32, 2.34, 2.48, 2.48, 2.53]}, "guest_off_its_site_Å": 0.22, "largest_move_of_a_host_atom_Å": 0.74, "the_cell's_moment_μB": 1, "moment_on_the_guest_μB": 0.99, "highest_filled_orbital": {"eV": 4.17, "percent_on_the_guest": 5}, "lowest_empty_orbital": {"eV": 5.54, "percent_on_the_guest": 1}}}}, "DD-RSH-CAM": {"moments_and_shares": "Hirshfeld's and Voronoi's, in our DFT code", "nearest_atoms_of_the_replaced_atom_Å": {"O": [2.04, 2.12, 2.12, 2.13, 2.17, 2.26, 2.32]}, "by_charge": {"+2": {"is_settled": false, "nearest_atoms_Å": {"O": [2.1, 2.12, 2.18, 2.26, 2.34, 2.36, 2.77]}, "guest_off_its_site_Å": 0.19, "largest_move_of_a_host_atom_Å": 0.97, "the_cell's_moment_μB": 0, "highest_filled_orbital": {"eV": -0.09, "percent_on_the_guest": 0}, "lowest_empty_orbital": {"eV": 5.92, "percent_on_the_guest": 51}}, "0": {"nearest_atoms_Å": {"O": [2.12, 2.21, 2.22, 2.28, 2.28, 2.36, 2.4]}, "guest_off_its_site_Å": 0.09, "largest_move_of_a_host_atom_Å": 0.14, "the_cell's_moment_μB": 0, "highest_filled_orbital": {"eV": -0.1, "percent_on_the_guest": 0}, "lowest_empty_orbital": {"eV": 6.25, "percent_on_the_guest": 73}}, "-1": {"nearest_atoms_Å": {"O": [2.21, 2.29, 2.36, 2.39, 2.41, 2.45, 2.47]}, "guest_off_its_site_Å": 0.13, "largest_move_of_a_host_atom_Å": 0.29, "the_cell's_moment_μB": 1, "moment_on_the_guest_μB": 0.99, "highest_filled_orbital": {"eV": 2.14, "percent_on_the_guest": 95}, "lowest_empty_orbital": {"eV": 6.54, "percent_on_the_guest": 1}}, "-3": {"nearest_atoms_Å": {"O": [2.26, 2.29, 2.3, 2.35, 2.48, 2.48, 2.55]}, "guest_off_its_site_Å": 0.23, "largest_move_of_a_host_atom_Å": 0.72, "the_cell's_moment_μB": 1, "moment_on_the_guest_μB": 0.99, "highest_filled_orbital": {"eV": 4.52, "percent_on_the_guest": 5}, "lowest_empty_orbital": {"eV": 6.49, "percent_on_the_guest": 1}}}}}, "structure": {"host": {"relaxed_in": "r²SCAN", "relaxed_by": "our DFT code", "cell": {"a": 5.286, "b": 5.072, "c": 5.097}, "sites": [["Zr", "4a", 0.0306, 0.2335, 0], ["O", "4a", 0.1342, 0.4323, 0.3583], ["O", "4a", 0.2294, 0.9637, 0.7512]], "starting_structure": "a calculated one from the Materials Project"}, "defect_in_r²SCAN": {"supercell_vectors_Å": [[10.572, 0.0, 0.0], [5.286, -10.144, 0.0], [5.286, 0.0, -10.195]], "the_16_nearest_atoms_from_the_guest_by_charge_Å": {"+2, not settled": [["O", -0.84, 1.68, -0.95], ["O", -1.3, -1.15, 1.28], ["O", 0.94, 1.21, 1.58], ["O", 1.29, -1.34, -1.37], ["O", -1.53, -1.11, -1.34], ["O", 1.41, -1.4, 1.26], ["O", -1.8, 1.5, 1.58], ["O", 2.78, 1.09, -0.92], ["O", 0.77, 0.95, -3.26], ["Zr", -0.16, -2.45, 2.53], ["Zr", 2.5, -0.03, 2.5], ["Zr", -2.52, -2.5, -0.05], ["Zr", -0.17, -2.42, -2.6], ["O", -0.72, -3.41, -0.77], ["Zr", 2.78, -2.41, -0.08], ["Zr", -0.19, 2.7, 2.5]], "0": [["O", -0.85, 1.76, -0.84], ["O", -1.4, -1.14, 1.29], ["O", 0.66, 0.97, 1.93], ["O", 1.87, 0.99, -0.82], ["O", 1.17, -1.49, -1.35], ["O", 1.34, -1.46, 1.28], ["O", -1.61, -1.13, -1.35], ["O", -1.98, 1.57, 1.7], ["Zr", 2.4, -0.07, 2.54], ["O", 0.59, 0.95, -3.32], ["Zr", 2.38, -0.07, -2.61], ["Zr", -0.28, -2.46, 2.53], ["Zr", -0.28, -2.43, -2.59], ["Zr", -2.63, -2.46, -0.04], ["O", -0.82, -3.43, -0.76], ["Zr", 2.7, -2.42, -0.06]], "-1": [["O", -0.87, 1.83, -0.88], ["O", -1.43, -1.2, 1.32], ["O", 1.94, 1.0, -0.86], ["O", 0.69, 0.96, 2.04], ["O", 1.22, -1.54, -1.38], ["O", 1.37, -1.52, 1.31], ["O", -1.62, -1.18, -1.38], ["O", -1.96, 1.56, 1.7], ["Zr", 2.41, -0.09, 2.54], ["O", 0.61, 0.94, -3.33], ["Zr", -0.26, -2.47, 2.53], ["Zr", 2.4, -0.08, -2.61], ["Zr", -0.26, -2.43, -2.59], ["Zr", -2.61, -2.47, -0.03], ["O", -0.8, -3.45, -0.76], ["O", -3.42, 0.92, -0.77]], "-3, not settled": [["O", -1.17, 1.34, -1.35], ["O", -1.41, -1.28, 1.29], ["O", 0.71, 0.83, 2.04], ["O", 1.95, 0.89, -0.89], ["O", 1.36, -1.6, 1.29], ["O", 1.24, -1.63, -1.37], ["O", -1.6, -1.34, -1.37], ["O", -1.99, 1.46, 1.73], ["Zr", -2.4, 2.54, -0.03], ["Zr", 2.42, -0.19, 2.52], ["Zr", -0.26, 2.58, 2.4], ["Zr", -0.23, -2.53, 2.5], ["Zr", 2.43, -0.19, -2.63], ["O", 0.69, 0.87, -3.42], ["Zr", -0.21, -2.54, -2.57], ["O", -3.46, 0.81, -0.7]]}}}, "notes": {"on all the methods": ["Charges from +2 to −4 were calculated, in a supercell of 96 atoms whose images lie 10.6 Å apart. There, at one mean-value k-point, away from Γ, VASP relaxed 106 defect structures with PBEsol, and then, with r²SCAN, the best at each charge that the defect held. A relaxation stops, often at its first step in the second functional, once it is predicted to gain under 4 meV more in the first or 8 meV in the second (16 after its first step), and that gain is counted. One that runs out of steps may have up to 50 meV left. The size correction (after Kumagai and Oba) uses a static permittivity of 22 to 28 by axis. Of the structures in PBEsol, 36 began from random distortions, at charges of +2, 0, −1, −2 and −3, and 22 of these came to no usable end. Where PBEsol left other forms near the best there, the lowest few were relaxed in r²SCAN too. Last, one in PBEsol began from the best structure of a nearby charge. That stage, with its finds carried to nearby charges, lowered the first supercell's own state by 0.34 eV at +2.", "An electron that might trap itself beside it wasn't sought.", "This Ce has no valence electron left to give once the defect's charge is 0, so at +2 the further holes are on the host's atoms.", "Only the nearest neighbours are listed, so longer bonds may be left out.", "Every value leaves out spin–orbit coupling, which in r²SCAN hardly changes the host's gap.", "The host was relaxed with its symmetry kept. On a coarser k-mesh that both codes took, VASP's gap with the supercell's PAW files differs from our DFT code's in HSE06 by +0.004 eV (+0.1%), and in DD-RSH-CAM by +0.013 eV (+0.2%).", "DD-RSH-CAM's share of exact exchange comes from the electronic permittivity in r²SCAN, and wasn't made self-consistent. Fitted to the screening in the random-phase approximation on r²SCAN's bands, its inverse range is 1.49 Å⁻¹.", "The search can still miss a lower structure. In 91 settled defects of a random sample, twelve further random starting structures at each charge that they held lowered the least energy at some Fermi level by over 0.1 eV in 11, in r²SCAN's first supercell. The median of those falls was 0.4 eV (17% of the gap), and the largest 1.9 eV. Counting unstable charges too, 27 of 424 states fell by over 0.1 eV. This record's values include no such further random structures.", "At a charge of +2, the stage with random starts replaced the search's earlier state, for a gain of under 0.5 eV. That earlier state didn't go on to any larger supercell or hybrid, where it could be the lower. ", "To scale any error here, 0.1 eV is 1.8% of this crystal's gap in HSE06. The tests and other runs of ours that the methods' notes cite mostly used earlier builds of the programs."], "on r²SCAN": ["Aligned by the mean electrostatic potential, HSE06's valence-band top lies 0.73 eV below r²SCAN's, and its conduction-band bottom 0.38 eV above r²SCAN's, whose gap is 4.39 eV with the supercell's settings. Unless it is said below, a deep level stays put while those edges move, so its depth changes by that edge's shift.", "With r²SCAN, VASP also relaxed the states that are stable or nearly so in a larger supercell, of 192 atoms whose images lie 14.4 Å apart, and corrected them likewise. That changed their energies by −0.07 eV at +2, +0.01 eV at +1 with the hole trapped, −0.01 eV at 0, −0.03 eV at −1 and −0.09 eV at −3. One more state was run in that cell, but at a charge of −2, a carrier that was held in the first cell didn't stay localised there by our test, which can be too strict, so its energy is less sure. The results include those changes, while the structures and the relaxation that follows a capture are the first cell's. Any other charge takes the change of the nearest one that was repeated without a trapped carrier. Counting from the valence-band top, the first cell alone gave (+2/+1) at 0.52 eV; (+1/0) at 0.58 eV; (0/−1) at 3.71 eV; (−1/−3) at 5.23 eV. Not all of that is settled.", "It isn't clear whether one of its orbitals shifts with a band edge from r²SCAN to HSE06, which leaves its level (−1/−3) unsettled.", "At a charge of 0, it has 7 O at 2.13 to 2.38 Å, where Zr had 7 O at 2.04 to 2.27 Å. At a charge of −1, with one unpaired electron and 90% of the atoms' spin on one Ce, it has 7 O at 2.21 to 2.43 Å, where Zr had 7 O at 2.04 to 2.27 Å. At a charge of +2, it has 6 O at 2.11 to 2.35 Å, where Zr had 7 O at 2.04 to 2.27 Å (of which 1 O is now 3.13 Å away), and one O atom has moved 0.9 Å away from the defect's site, and two O have formed a bond of 1.50 Å. At a charge of −3, with one unpaired electron and 90% of the atoms' spin on one Ce, it has 7 O at 2.23 to 2.50 Å, where Zr had 7 O at 2.04 to 2.27 Å, and one O atom has moved 0.7 Å off its site.", "At a charge of −1 the defect can capture a hole from the valence-band top, which frees 3.69 eV. The atoms then move, by 1.1 amu^½ Å in mass-weighted distance, and give 0.76 eV to phonons, so the emission peaks at 2.93 eV. Of that relaxation, 0.29 eV is the correction for the cell's size, mostly for the ions' polarisation beyond it. The motion and its forces are only those within the cell. By the forces that set off that motion, the phonons' mean energy is 73 meV, and so the Huang–Rhys factor is 10. That makes the band 0.56 eV wide at half its height in the cold, and 0.59 eV at 300 K. The two states' parabolas cross 2.8 eV up, which is the classical barrier to capture without light. Any error in HSE06's gap passes into these energies. Stiff modes rule the phonons' mean energy, so the Huang–Rhys factor is a lower bound. This isn't the light of a transition within Ce's own d or f shells, which wasn't calculated. The hole is taken from its band's edge, though by this method it first traps itself in this crystal, by 0.52 eV, which would lower the zero-phonon line by as much. In our tests of an earlier version of this method in GaN, emission peaks were 0.15 to 0.9 eV too low, or 4 to 26% of its gap.", "Where Ce has a partly filled d or f shell, its levels are less sure, since r²SCAN misplaces such a shell. Spin–orbit coupling is left out, though it is strong in the f shell of Ce.", "The energy at a charge of −3 turns on whether one of its orbitals shifts with a band edge from r²SCAN to HSE06, so neither that nor its levels are settled. At a charge of +2, some of the holes are in a bond between the host's own O atoms. In r²SCAN the lowest such bond that we found in the perfect crystal, calculated likewise, has its own level (+2/0) 0.56 eV above the valence-band top. The defect's state in r²SCAN lies only 0.05 eV lower than it would with such holes in such bonds far away, so they are taken as the host's, and that method counts no charge from +2 up. Whether a charge more positive than 0 is stable isn't known, since that turns on an energy that this method can't give. Whether a charge more negative than −1 is stable isn't known, since that turns on an energy that this method can't give.", "These numbers aren't settled, and are only for information. With the Fermi level at the valence-band top, the formation energy came out at −0.52 eV at a charge of +2, 0.09 eV at +1, 9.59 eV at −2 and 14.73 eV at −3. Counted from the valence-band top, the runs put the level (+2/0) at 0.58 eV and the level (−1/−3) at 5.20 eV.", "O₂ is taken as no richer than at 1000 K and 1 bar, and all else is at 0 K. With the Fermi level less than 1.16 eV below the conduction-band bottom its energy is below zero, so it would form until it had pushed the Fermi level back.", "HSE06 often makes so wide a gap too narrow, by a few tenths of an eV or, in the widest, by over 2 eV, so levels may lie further from one edge or both than is given, and one just inside the true gap may be missed. The edges' error also passes into the formation energies of charged states, and of those with a shallow or localised carrier.", "The chemical potentials rest on energies at 0 K in r²SCAN, by our DFT code, of the elements, the host and any competing phases, each relaxed within its symmetry and searched for lower magnetic states in small cells. Those phases were picked from lists of known and predicted crystals by earlier calculations and learned potentials' estimates, so one may have been missed. Unmeasured cells that seem to be only the host with a little of the guest weren't counted.", "The formation energy depends only on the difference between the two chemical potentials, and other pairs may give the same."], "on HSE06": ["Our DFT code then relaxed the perfect cell and seven of the defect's structures in HSE06, on the same lattice. The perfect cell's atoms moved by up to 0.02 Å, which gained 0.05 eV, and the defect's structures were given the same moves beforehand. The valence-band top and the gap of 5.53 eV are HSE06's by our DFT code for the crystal's own cell, whose atoms were relaxed likewise, but on a k-mesh and with its symmetry kept. That widened the gap by 0.03 eV.", "At a charge of +2, some of the holes are in a bond between the host's own O atoms. In HSE06 the lowest such bond that we found in the perfect crystal, calculated likewise, has its own level (+2/0) 0.73 eV above the valence-band top. The defect's state in HSE06 lies about as low as it would with such holes in such bonds far away, so they are taken as the host's, and that method counts no charge from +2 up. Whether a charge more positive than 0 is stable isn't known.", "At each structure's end our DFT code searched for a lower electronic state, with the net spin free. The atoms were held in that search, so it can miss a state that is lower only once they have moved. For the states that count it found none more than 0.03 eV lower.", "With r²SCAN, VASP also relaxed the states that are stable or nearly so in a larger supercell, of 192 atoms whose images lie 14.4 Å apart, and corrected them likewise. That changed their energies by −0.07 eV at +2, +0.01 eV at +1, −0.01 eV at 0, −0.03 eV at −1 and −0.09 eV at −3. One more state was run in that cell, but at a charge of −2, a carrier that was held in the first cell didn't stay localised there by our test, which can be too strict, so its energy is less sure. HSE06 wasn't run in that cell, and its energies at those charges are given the same changes. Any other charge takes the change of the nearest one that was repeated without a trapped carrier. Where its own hole is spread and not trapped, that state takes the change of the one without it.", "As the Fermi level rises through the gap, the defect's charge seems to go from +2 to 0, then −1, then −3. (+2/0) isn't settled, and came out 0.74 eV above the valence-band top and 4.78 eV below the conduction-band bottom. It takes more than one electron at once (negative U), and there the charge +1 lies 0.31 eV higher. (0/−1) lies 3.40 eV above the valence-band top and 2.13 eV below the conduction-band bottom. (−1/−3) lies 5.27 eV above the valence-band top and 0.26 eV below the conduction-band bottom. It takes more than one electron at once (negative U), and there the charge −2 lies 0.19 eV higher.", "Counting from the valence-band top, the study from r²SCAN's energies, in HSE06's gap of 5.50 eV on r²SCAN's structure, has (+2/0) at 0.58 eV; (0/−1) at 3.69 eV; (−1/−3) at 5.20 eV. Not all of that study's levels are settled.", "At a charge of 0, it has 7 O at 2.11 to 2.39 Å, where Zr had 7 O at 2.04 to 2.29 Å. At a charge of −1, with one unpaired electron and 98% of the atoms' spin on one Ce, it has 7 O at 2.22 to 2.45 Å, where Zr had 7 O at 2.04 to 2.29 Å. At a charge of +2, it has 6 O at 2.10 to 2.36 Å, where Zr had 7 O at 2.04 to 2.29 Å (of which 1 O is now 3.19 Å away), and one O atom has moved 0.9 Å away from the defect's site, and two O have formed a bond of 1.46 Å. At a charge of −3, with one unpaired electron and 96% of the atoms' spin on one Ce, it has 7 O at 2.25 to 2.53 Å, where Zr had 7 O at 2.04 to 2.29 Å, and one O atom has moved 0.7 Å off its site.", "The defect's own relaxation in HSE06 gained 0.07 eV at +2, 0.02 eV at +1, 0.01 eV at 0, 0.02 eV at −1, 0.12 eV at −2 and 0.06 eV at −3.", "At a charge of −1 the defect can capture a hole from the valence-band top, which frees 3.40 eV. The atoms then move, by 1.4 amu^½ Å in mass-weighted distance, and give 1.02 eV to phonons, so the emission peaks at 2.38 eV. Of that relaxation, 0.31 eV is the correction for the cell's size, mostly for the ions' polarisation beyond it. The motion and its forces are only those within the cell. By the forces that set off that motion, the phonons' mean energy is 74 meV, and so the Huang–Rhys factor is 14. That makes the band 0.65 eV wide at half its height in the cold, and 0.69 eV at 300 K. The two states' parabolas cross 1.4 eV up, which is the classical barrier to capture without light. Any error in HSE06's gap passes into these energies. Stiff modes rule the phonons' mean energy, so the Huang–Rhys factor is a lower bound. This isn't the light of a transition within Ce's own d or f shells, which wasn't calculated. This hybrid's light, as it's calculated here, wasn't checked against measurement.", "Where Ce has a partly filled d or f shell, its levels are less sure, since its starting structures and spins come from semilocal functionals, and a hybrid too can misplace such a shell. Spin–orbit coupling is left out, though it is strong in the f shell of Ce. That near the conduction-band bottom, and at so high a charge, (−1/−3) may not lie in the gap at all, given the error of the correction for the cell's size.", "In the study in r²SCAN, the last electron at a charge of −3 is bound hardly more deeply, if at all, than one that traps itself in the perfect crystal, which gains perhaps 0.28 eV with its self-interaction avoided. So it may belong or pass to the host, and that charge may not be stable. HSE06 often makes so wide a gap too narrow, by a few tenths of an eV or, in the widest, by over 2 eV, so levels may lie further from one edge or both than is given, and one just inside the true gap may be missed."], "on DD-RSH-CAM": ["Our DFT code then relaxed the perfect cell and seven of the defect's structures in DD-RSH-CAM, on the same lattice. The perfect cell's atoms moved by up to 0.06 Å, which gained 0.20 eV, and the defect's structures were given the same moves beforehand. The valence-band top and the gap of 6.48 eV are DD-RSH-CAM's by our DFT code for the crystal's own cell, whose atoms were relaxed likewise, but on a k-mesh and with its symmetry kept. That widened the gap by 0.08 eV. DD-RSH-CAM's share of exact exchange falls from 100% at short range to 20% at long range, which is the inverse of the crystal's electronic permittivity, and is half way between at 0.3 Å. Where a band edge is made of d levels whose shell isn't full, DD-RSH-CAM's gap can be far too wide: by 1 to 3 eV in the monoxides from MnO to NiO (Liu et al., 2020, J. Phys.: Condens. Matter 32, 015502). In our tests it is 0.7 eV too wide in TiO₂, whose shell is empty, and in LiCoO₂, whose cobalt has no moment, it is 6.5 eV where HSE06 gives 4.2.", "At a charge of +2, some of the holes are in a bond between the host's own O atoms. In DD-RSH-CAM the lowest such bond that we found in the perfect crystal, calculated likewise, has its own level (+2/0) 1.41 eV above the valence-band top. The defect's state in DD-RSH-CAM lies about as low as it would with such holes in such bonds far away, so they are taken as the host's, and that method counts no charge from +2 up. Whether a charge more positive than 0 is stable isn't known.", "At each structure's end our DFT code searched for a lower electronic state, with the net spin free. The atoms were held in that search, so it can miss a state that is lower only once they have moved. For the states that count it found none more than 0.03 eV lower.", "With r²SCAN, VASP also relaxed the states that are stable or nearly so in a larger supercell, of 192 atoms whose images lie 14.4 Å apart, and corrected them likewise. That changed their energies by −0.07 eV at +2, +0.01 eV at +1, −0.01 eV at 0, −0.03 eV at −1 and −0.09 eV at −3. One more state was run in that cell, but at a charge of −2, a carrier that was held in the first cell didn't stay localised there by our test, which can be too strict, so its energy is less sure. DD-RSH-CAM wasn't run in that cell, and its energies at those charges are given the same changes. Any other charge takes the change of the nearest one that was repeated without a trapped carrier. Where its own hole is spread and not trapped, that state takes the change of the one without it.", "As the Fermi level rises through the gap, the defect's charge seems to go from +2 to 0, then −1, then −3. (+2/0) isn't settled, and came out 1.41 eV above the valence-band top and 5.07 eV below the conduction-band bottom. It takes more than one electron at once (negative U), and there the charge +1 lies 0.18 eV higher. (0/−1) lies 4.11 eV above the valence-band top and 2.36 eV below the conduction-band bottom. (−1/−3) lies 5.91 eV above the valence-band top and 0.57 eV below the conduction-band bottom. It takes more than one electron at once (negative U), and there the charge −2 lies 0.23 eV higher.", "Counting from the valence-band top, the study from r²SCAN's energies, in HSE06's gap of 5.5 eV, has (+2/0) at 0.58 eV; (0/−1) at 3.69 eV; (−1/−3) at 5.20 eV. That puts (+2/0) 4.92 eV, (0/−1) 1.81 eV and (−1/−3) 0.30 eV below HSE06's conduction-band bottom. Not all of that study's levels are settled.", "At a charge of 0, it has 7 O at 2.12 to 2.40 Å, where Zr had 7 O at 2.03 to 2.33 Å. At a charge of −1, with one unpaired electron and 98% of the atoms' spin on one Ce, it has 7 O at 2.21 to 2.47 Å, where Zr had 7 O at 2.03 to 2.33 Å. At a charge of +2, it has 6 O at 2.10 to 2.36 Å, where Zr had 7 O at 2.03 to 2.33 Å (of which 1 O is now 3.24 Å away), and one O atom has moved 1.0 Å away from the defect's site, and two O have formed a bond of 1.44 Å. At a charge of −3, with one unpaired electron and 98% of the atoms' spin on one Ce, it has 7 O at 2.26 to 2.55 Å, where Zr had 7 O at 2.03 to 2.33 Å, and one O atom has moved 0.7 Å off its site.", "The defect's own relaxation in DD-RSH-CAM gained 0.12 eV at +2, 0.07 eV at +1, 0.02 eV at 0, 0.05 eV at −1, 0.19 eV at −2 and 0.12 eV at −3.", "At a charge of −1 the defect can capture a hole from the valence-band top, which frees 4.11 eV. The atoms then move, by 1.5 amu^½ Å in mass-weighted distance, and give 1.19 eV to phonons, so the emission peaks at 2.92 eV. Of that relaxation, 0.33 eV is the correction for the cell's size, mostly for the ions' polarisation beyond it. The motion and its forces are only those within the cell. By the forces that set off that motion, the phonons' mean energy is 75 meV, and so the Huang–Rhys factor is 16. That makes the band 0.70 eV wide at half its height in the cold, and 0.74 eV at 300 K. The two states' parabolas cross 1.8 eV up, which is the classical barrier to capture without light. Any error in DD-RSH-CAM's gap passes into these energies. Stiff modes rule the phonons' mean energy, so the Huang–Rhys factor is a lower bound. This isn't the light of a transition within Ce's own d or f shells, which wasn't calculated. This hybrid's light, as it's calculated here, wasn't checked against measurement.", "Where Ce has a partly filled d or f shell, its levels are less sure, since its starting structures and spins come from semilocal functionals, and a hybrid too can misplace such a shell. Spin–orbit coupling is left out, though it is strong in the f shell of Ce.", "In the study in r²SCAN, the last electron at a charge of −3 is bound hardly more deeply, if at all, than one that traps itself in the perfect crystal, which gains perhaps 0.28 eV with its self-interaction avoided. So it may belong or pass to the host, and that charge may not be stable."]}, "run_times": ["HSE06 single point, with a search for lower states, in our DFT code, 2 runs (96 atoms): 364 to 512 s each on 8 vCPUs (AMD EPYC).", "HSE06 relaxation, with a search for lower states, in our DFT code, 8 runs (96 atoms): 405 to 12,903 s each on 8 vCPUs (AMD EPYC, Intel Xeon).", "HSE06 band edges of the host in our DFT code (12 atoms): 16 s on 16 vCPUs (AMD EPYC).", "HSE06 relaxation of the host's own cell in our DFT code (12 atoms): 37 s on 8 vCPUs (AMD EPYC).", "HSE06 band edges of the host in our DFT code (12 atoms): 73 s on 8 vCPUs (Intel Xeon).", "DD-RSH-CAM single point, with a search for lower states, in our DFT code, 2 runs (96 atoms): 385 to 825 s each on 8 vCPUs (AMD EPYC).", "DD-RSH-CAM relaxation, with a search for lower states, in our DFT code, 8 runs (96 atoms): 855 to 24,944 s each on 8 vCPUs (AMD EPYC, Intel Xeon).", "DD-RSH-CAM band edges of the host in our DFT code (12 atoms): 26 s on 16 vCPUs (AMD EPYC).", "DD-RSH-CAM relaxation of the host's own cell in our DFT code (12 atoms): 79 s on 8 vCPUs (AMD EPYC).", "DD-RSH-CAM band edges of the host in our DFT code (12 atoms): 36 s on 8 vCPUs (AMD EPYC).", "HSE06 single point of a reference in our DFT code, 2 runs (1 to 2 atoms): 25 to 41 s each on 8 vCPUs (AMD EPYC).", "r²SCAN single point, with a search for lower states, in our DFT code, 5 runs (96 atoms): 54 to 158 s each on 8 vCPUs (AMD EPYC).", "r²SCAN single point of a reference in our DFT code, 2 runs (1 to 2 atoms): 3 to 8 s each on 8 vCPUs (AMD EPYC).", "G₀W₀ of the host in our DFT code (12 atoms): 18 s on 16 vCPUs (AMD EPYC).", "G₀W₀ of a doped supercell in our DFT code (96 atoms): 96 s on 16 vCPUs (Intel Xeon)."]}